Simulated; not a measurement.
{"formula": "TaSbO4", "space_group": "Pna2_1", "property": "relaxed structure and formation energy", "method": {"name": "r²SCAN", "program": "dft", "known_error": "On oxides and halides in our tests, it missed measured formation enthalpies by 0.07 eV per atom and volumes by 1% on average. Its competing phases and elements may have used any of our builds. Put on one zero, their energies agreed within 0.13 meV per atom in nine of ten, but about one magnetic run in fifty ended in another state."}, "notes": ["A learned potential took the relaxation's first steps, and DFT finished it. No distortion of lower symmetry was looked for, except any that an order of spins or orbitals brings, so the crystal may be unstable against one.", "The values with spin–orbit coupling rest on a further run, with no atom moved. All the others leave it out.", "The hull is built from a list of measured and predicted phases of these elements, in the same method. Most of those were relaxed by a learned potential and then loosely by DFT, which in a few left the potential's cell as it was.", "In our tests the cohesive energies of 22 transition metals missed by 0.4 eV per atom on average, and a compound carries its elements' errors in proportion.", "A label such as O1 counts that element's sites, in the structure's order.", "The formation energy is relative to bcc Ta, rhombohedral Sb and O₂ molecules.", "In a wide-gap oxide of Ti, V, Nb, Ta, Mo or W, the gap in r²SCAN is typically 0 to 15% below the measured edge of absorption, by our tests."], "structure": {"cell": {"a": 5.545, "b": 4.931, "c": 11.899}, "sites": [["Ta", "4a", 0.121, 0.0092, 0], ["Sb", "4a", 0.0324, 0.4514, 0.252], ["O", "4a", 0.0794, 0.7084, 0.4395], ["O", "4a", 0.1331, 0.2232, 0.5404], ["O", "4a", 0.1511, 0.8357, 0.8378], ["O", "4a", 0.174, 0.1658, 0.1486]], "relaxed_in": "r²SCAN", "before_relaxation": {"source": "a guess, made by putting other elements into another crystal's structure, and relaxing or resizing it with learned potentials", "space_group": "Pna2_1", "cell": {"a": 5.557, "b": 4.949, "c": 11.874}, "sites": [["Ta", "4a", 0.1198, 0.0051, 0], ["Sb", "4a", 0.0164, 0.4496, 0.2505], ["O", "4a", 0.089, 0.7226, 0.4442], ["O", "4a", 0.1206, 0.2371, 0.5463], ["O", "4a", 0.161, 0.8329, 0.8413], ["O", "4a", 0.1733, 0.1668, 0.1514]]}}, "values": {"formation_energy_eV_per_atom": -2.424, "energy_above_hull_meV_per_atom": 0, "cohesive_energy_eV_per_atom": 6.07, "band_gap_eV": 3.45, "gap_is_direct": false, "least_direct_gap_eV": 3.48, "density_g_per_cm3": 7.49, "volume_Å3_per_atom": 13.55, "magnetic_order": "none", "formation_energy_with_spin_orbit_eV_per_atom": -2.414, "band_gap_with_spin_orbit_eV": 3.4, "least_direct_gap_with_spin_orbit_eV": 3.43, "dimensions_of_bonding": 3, "is_polar": true, "nearest_neighbours_Å": {"Ta–O": 1.88, "Sb–O": 2.02}, "neighbours": {"Ta": "6 O at 1.88 to 2.12 Å [TaO₆ octahedron, uneven bonds, angles 79 to 98°]", "Sb": "5 O (3 at 2.02 to 2.11 and 2 at 2.41 to 2.58 Å)", "O1": "2 Ta at 1.92 and 2.06 Å (133° apart) and 1 Sb at 2.58 Å", "O2": "2 Ta at 1.88 and 2.02 Å (151° apart)", "O3": "2 Sb at 2.02 and 2.11 Å and 1 Ta at 2.12 Å", "O4": "1 Ta at 1.95 Å and 2 Sb at 2.03 and 2.41 Å"}, "shortest_distances_of_other_pairs_Å": {"Sb–Sb": 3.41, "Ta–Sb": 3.53, "Ta–Ta": 3.65}, "lowest_mixture_of_other_formulas": [{"formula": "Ta2O5", "space_group": "C2/c", "share_of_atoms": 0.583, "formation_energy_eV_per_atom": -3.09, "structure_is_by_analogy": true}, {"formula": "Sb2O3", "space_group": "Fd-3m", "share_of_atoms": 0.417, "formation_energy_eV_per_atom": -1.406, "structure_is_from": "the Materials Project"}], "energy_above_that_mixture_meV_per_atom": -35}, "measured": ["Measured: band gap 3.7 eV (powder, diffuse reflectance).", "Measured: density 7.53 g/cm³ (stibiotantalite, calculated from X-ray cell).", "Measured: density 7.46 g/cm³ (stibiotantalite).", "Measured: density 7.5 g/cm³ (stibiotantalite).", "Measured on TaSbO4 (Pnna): volume 13.37 Å³/atom (diffraction)."], "notes_on_the_results": {"notes": ["Through its 6 O, Ta shares an edge with 1 Sb, and corners with 4 Ta (Ta–O–Ta 133 to 151°) and 4 Sb. Through its 5 O, Sb shares edges with 1 Ta and 2 Sb, and corners with 4 Ta.", "Another structure of this formula, one from the Materials Project in space group Pnna, lies 1 meV per atom above the crystal, which counts as a tie, and has nearly the same volume.", "No moments survive from a start with parallel spins.", "The band gap is indirect, from a point near k = (0.13, 0.19, 0.02) to Γ. At their nearest, the two edges' k-points lie 0.28 Å⁻¹ apart. The least direct gap lies at Γ. Here k is in the reciprocal axes of the conventional cell."]}, "run_times": {"relaxation_and_ground_state": ["The learned potential PET-MAD, first guess at the structure, which DFT may not use (24 atoms): 19 s on 4 vCPUs (AMD EPYC).", "r²SCAN single point, 3 runs (24 atoms): from 13 s (16 k-points) to 35 s (120 k-points) on 4 vCPUs (AMD EPYC), summing to 68 s.", "r²SCAN relaxation (24 atoms, 36 k-points, 6 steps): 15 s on 16 vCPUs (AMD EPYC).", "r²SCAN single point with band energies (24 atoms, 36 k-points, bands at 71 k-points): 16 s on 16 vCPUs (AMD EPYC).", "r²SCAN single point with band energies, 2 runs (24 atoms, 36 k-points): 26 s (bands at 21 k-points) and 37 s (bands at 17 k-points) on 4 vCPUs (AMD EPYC).", "r²SCAN+SOC single point with band energies (24 atoms, 16 k-points, bands at 14 k-points): 28 s on 16 vCPUs (Intel Xeon).", "Together these used 26 vCPU-minutes."]}}